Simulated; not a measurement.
{"material": "amorphous Ge₄₉Sb₁₉Te₃₂", "nominal_atomic_percent": {"Ge": 49.0, "Sb": 19.0, "Te": 32.0}, "how_its_cells_were_made": "A learned potential (a NEP) cooled 6 melts of about 100 atoms (starting temperature 1200 K) at 0.7 K/ps, under 0.3 GPa, and another, PET-MAD, annealed them. VASP, in r²SCAN+rVV10 without spin, then relaxed each glass's atoms and volume at 0 K. The melts were cooled under a load, which was chosen to bring six trial glasses near their measured densities. So fast a quench leaves more disorder than a real glass has, and the composition may really crystallise or unmix.", "cell": "Number 3 of 6. One cell's values scatter about the glass's.", "atoms_in_the_cell": {"Ge": 47, "Sb": 18, "Te": 31}, "structure": {"method": "A learned potential's quench, last relaxed in r²SCAN+rVV10 by our DFT code.", "cubic_cell_side_angstrom": 14.161, "positions_angstrom": {"Ge": [[5.07, 1.01, 10.73], [1.46, 14.01, 6.81], [8.86, 2.23, 12.23], [0.21, 11.33, 12.01], [9.04, 1.54, 0.51], [11.73, 5.13, 3.41], [1.7, 9.32, 7.43], [2.93, 1.4, 3.3], [5.46, 2.81, 0.54], [7.79, 12.36, 8.4], [3.23, 9.85, 5.48], [8.57, 9.51, 0.48], [4.32, 0.8, 1.41], [0.33, 7.67, 3.83], [11.3, 0.84, 1.53], [12.11, 6.19, 13.57], [8.2, 5.63, 1.38], [2.55, 3.17, 8.24], [6.93, 2.88, 4.04], [5.98, 9.16, 11.74], [5.58, 10.18, 6.25], [9.19, 11.92, 0.34], [10.16, 5.05, 9.73], [4.91, 1.91, 8.22], [10.59, 6.33, 1.51], [7.51, 0.58, 10.89], [7.63, 3.24, 1.64], [10.29, 2.81, 6.61], [8.5, 8.38, 4.04], [8.25, 4.14, 5.84], [2.41, 11.59, 3.96], [2.99, 5.57, 7.85], [5.16, 0.1, 6.29], [5.48, 12.19, 7.64], [2.97, 9.64, 9.46], [11.08, 12.09, 12.9], [4.97, 8.3, 9.69], [3.85, 11.89, 9.48], [13.08, 2.05, 8.77], [0.95, 1.98, 13.82], [8.92, 6.65, 5.75], [3.09, 13.77, 4.97], [11.32, 6.37, 5.53], [6.04, 8.14, 7.53], [7.34, 6.45, 13.36], [5.1, 3.02, 12.22], [13.61, 12.58, 6.49]], "Sb": [[5.02, 6.03, 6.2], [8.1, 12.08, 11.03], [5.96, 13.13, 2.45], [2.66, 4.04, 13.07], [8.6, 8.53, 12.12], [2.67, 10.29, 1.53], [7.36, 0.28, 4.68], [11.17, 2.79, 10.98], [6.52, 7.04, 2.95], [7.72, 10.83, 4.74], [2.94, 0.1, 13.41], [2.39, 14.16, 9.34], [7.29, 13.72, 0.0], [0.51, 6.44, 10.73], [10.51, 8.87, 2.27], [9.67, 10.99, 6.97], [5.97, 9.31, 1.35], [4.86, 7.54, 13.56]], "Te": [[8.31, 0.79, 8.32], [3.06, 7.64, 4.1], [10.83, 12.28, 10.3], [3.9, 6.0, 10.3], [0.74, 2.37, 6.45], [3.96, 4.88, 1.25], [0.19, 5.12, 3.25], [1.82, 9.15, 11.74], [12.42, 9.88, 13.16], [0.04, 9.19, 1.72], [11.94, 3.59, 13.55], [13.94, 11.74, 4.07], [10.98, 2.71, 3.99], [4.29, 3.36, 4.48], [0.8, 6.85, 7.31], [11.94, 4.78, 7.53], [10.44, 12.65, 2.51], [11.72, 6.91, 10.93], [6.53, 4.18, 7.9], [0.68, 6.21, 13.6], [12.47, 8.66, 5.34], [1.08, 12.42, 0.35], [0.76, 3.41, 10.36], [7.38, 4.47, 11.57], [13.81, 13.92, 9.96], [8.55, 7.71, 8.14], [0.56, 1.87, 2.37], [12.49, 0.05, 13.38], [4.98, 11.65, 11.87], [11.09, 13.41, 6.36], [13.8, 10.68, 8.28]]}}, "density": {"method": "The volume that VASP's r²SCAN+rVV10 gave after the learned potential's quench.", "known_error": "It was about 4% under the measured density in 32 chalcogenide glasses and films.", "g_per_cm3": 5.59}, "thermal_conductivity": {"method": "Calculated by the harmonic theory of Allen and Feldman, in r²SCAN+rVV10 without spin, by our plane-wave PAW DFT code. That relaxed the cell's atoms again at its volume, to 0.003 eV/Å, and found its force constants by perturbation theory, at 300 eV and Γ. They were interpolated to 4×4×4 wavevectors. The long-ranged forces of the Born charges are left out in this cell, where the filled and empty levels at that k-point, which may be a defect's, lie within 0.5 eV, and the levels there are smeared by 0.05 eV. A mode's diffusivity sums its couplings to the others by the heat flux, and we gave that sum's delta function a Gaussian's standard deviation of 0.4 meV, which is four spacings of the lower half of the modes. The modes have Bose–Einstein statistics, and the structure is frozen at every temperature. Anharmonicity, the long free paths of sound waves, any electrons' heat and a film's interfaces are left out.", "known_error": "It usually reads low, and it failed its check on changes. For about 35 chalcogenide glasses and films at room temperature, it gave a median of about 0.75 of the measured value, and 0.6 to 1.15 for eight in ten. Most bulk selenides read about 0.7, as did Ge₂Sb₂Te₅, the best-measured film, while one laboratory's films and two Te-rich glasses mostly read high. It followed the changes among bulk Ge–Ga–Se glasses, but among like tellurides it did worse than assuming none. Other temperatures are unchecked, and many such glasses soften or crystallise below 600 K.", "at_300_k_w_per_m_k": 0.174, "along_x_y_and_z_at_300_k_w_per_m_k": [0.172, 0.189, 0.162], "by_temperature_w_per_m_k": {"100 K": 0.16, "150 K": 0.168, "200 K": 0.172, "250 K": 0.173, "300 K": 0.174, "400 K": 0.175, "500 K": 0.176, "600 K": 0.176}}, "run_times": ["r²SCAN+rVV10 relaxation, perturbation theory and Allen–Feldman sums in our DFT code (96 atoms): 730 s on 16 vCPUs (AMD EPYC)."]}